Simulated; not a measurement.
{"formula": "PbFe(BO3)2", "space_group": "R-3", "property": "band gap", "method": {"name": "HSE06, without phonons or spin–orbit coupling", "program": "dft", "known_error": "In our tests on 44 magnetic insulators of 3d metals, HSE06 missed the measured gap, mostly an edge of absorption, by 0.7 eV on average, and was usually too wide."}, "notes": ["The least direct gap is taken within one spin.", "Spin–orbit coupling, which is left out, may narrow or close this gap.", "In our tests on 186 insulators with lead, it took 0.3 eV off the gap in the median, and up to 1.4.", "HSE06's band edges were sought on its k-mesh, at points where the ground state's bands lie at or near their edges, and where its own levels pointed to a narrower gap. So a place that symmetry doesn't fix is usually taken from those bands, and is only rough.", "HSE06 can hold up moments and open a false gap in a compound that is really a metal, as many with one d electron or a mixed valence are.", "HSE06 with spin–orbit coupling isn't set up here for magnets.", "Coordinates of k are in the reciprocal axes of the conventional cell.", "The remaining notes are on the crystal's structure and ground state.", "r²SCAN+U can choose the wrong magnetic order, or give one to a crystal that really has none."], "caution": "The crystal's structure or ground state is in some doubt; see the notes after the results.", "structure": {"cell": {"a": 4.867, "c": 15.722}, "sites": [["Pb", "3a", 0, 0, 0], ["Fe", "3b", 0, 0, 0.5], ["B", "6c", 0, 0, 0.2407], ["O", "18f", 0.0321, 0.4072, 0.909]], "relaxed_in": "r²SCAN+U (U = 2.5 eV on Fe)", "starting_structure": "a calculated one from the Alexandria database"}, "values": {"band_gap_eV": 0.56, "gap_type": "between opposite spins", "valence_top_at": "near k = (0.25, 0.13, 0.67)", "conduction_bottom_at": "Γ", "least_direct_gap_eV": 1.91, "least_direct_gap_at": "Γ", "band_gap_with_spin_orbit_eV": null, "sizes_of_the_largest_moments_within_atomic_spheres_μB": {"Fe": 4.07, "Pb": 0.18}}, "ground_state": {"method": "r²SCAN+U", "program": "dft", "energy_above_hull_meV_per_atom": 54, "band_gap_eV": 0.0, "band_gap_with_spin_orbit_eV": 0.0, "magnetic_order": "ferromagnetic"}, "notes_on_the_results": {"notes": ["The valence top is in the minority spin, and the conduction bottom in the other.", "The structure was relaxed as a metal's, since r²SCAN+U leaves it no gap.", "The remaining notes are on the crystal's structure and ground state.", "The Fe ions lie on a symmetry axis and, by a rough count from the net moment, may have their d level partly filled, and no run started from a Jahn–Teller distortion that alternates from ion to ion. So r²SCAN+U could have missed a gap that needs such a distortion, or an order of the orbitals or charges.", "The crystal comes out as a metal with its U, which suits insulators: a U favours moments, and an order of charges or orbitals that would open a gap can be missed."]}, "run_times": {"this_property": ["HSE06 single point with band energies, 3 runs (10 atoms, 196 k-points, spin-polarised): from 34 s to 50 s (both of those: bands at 6 k-points) on 16 vCPUs, summing to 2.2 min.", "PBEsol+U single point, 2 runs (10 atoms, 25 k-points, spin-polarised): 6 s each on 4 vCPUs (Intel Xeon).", "PBEsol+U search for the lowest filling of the orbitals (10 atoms, 25 k-points, spin-polarised, light settings): 5 s on 4 vCPUs (Intel Xeon).", "Together these used 36 vCPU-minutes."]}}